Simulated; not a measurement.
{"formula": "Ni2TaGa", "space_group": "Fm-3m", "property": "electron–phonon coupling and superconductivity", "method": {"name": "An attempt at harmonic phonons and their coupling to the electrons by linear response in PBEsol, with spin–orbit coupling", "program": "dft", "known_error": "In our tests on 11 heavy superconductors it gave 0.4 to 3.4 times the measured transition temperatures, and typically 0.8 times."}, "notes": ["The second relaxation has no spin–orbit coupling.", "It's in PBEsol since we don't run r²SCAN's linear response with spin–orbit coupling.", "The remaining notes are on the crystal's structure and ground state.", "A real form can lie above another if it is made at high pressure or temperature. DFT can also misrank two forms, as r²SCAN puts rutile above anatase, and hcp Co above bcc."], "structure": {"cell": {"a": 5.922}, "sites": [["Ni", "8c", 0.25, 0.25, 0.25], ["Ta", "4a", 0, 0, 0], ["Ga", "4b", 0.5, 0.5, 0.5]], "relaxed_in": "r²SCAN", "starting_structure": "a measured one from the Crystallography Open Database"}, "values": {"electron_phonon_coupling_lambda": null, "superconducting_temperature_K": null}, "ground_state": {"method": "r²SCAN", "program": "dft", "energy_above_hull_meV_per_atom": 37, "magnetic_order": "none"}, "notes_on_the_results": {"notes": ["No value is given. In PBEsol it has an imaginary harmonic phonon, of 3.5i meV at q = (0.67, 0.67, 0) in the reciprocal axes of the cell that is given. The crystal may distort, or be held by its atoms' own motion, or the functional may be wrong. A mode this small can also come from too few k-points. In that phonon, Ni has 76% of the atoms' mean square displacement, Ga 13% and Ta 11%. Of the mean square motion between Ni and its nearest neighbours (Ta and Ga), 6% is along the bonds and the rest across them. For the linear response, the crystal was first relaxed again in PBEsol, where its volume is 0.8% smaller.", "The remaining notes are on the crystal's structure and ground state.", "The crystal lies 37 meV per atom above another structure of this formula, one from Alexandria in space group P6_3/mmc."]}, "run_times": {"this_property": ["PBEsol single point (4 atoms, 6×6×6 k-mesh): 4 s on 4 vCPUs (AMD EPYC).", "PBEsol relaxation, 2 runs (4 atoms, 4 steps): 7 s (9×9×9 k-mesh) and 11 s (16×16×16 k-mesh) on 4 vCPUs (AMD EPYC).", "PBEsol+SOC DFPT electron–phonon coupling with its ground state, Boltzmann resistivity and Eliashberg equations, stopped early after an imaginary phonon (4 atoms, 9×9×9 k-mesh, 3×3×3 q-mesh): 73 s on 60 vCPUs (Intel Xeon).", "Together these used 74 vCPU-minutes."]}}